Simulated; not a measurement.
{"compound": "Zn2(C6H12NS2)4", "formula": "C24H48N4S8Zn2", "g_per_mol": 779.9, "ligands_with_charges_guessed_from_their_bond_lengths": {"C6H12NS2": "CCN(C(=S)[S-])C(C)C, bound 2 by 2 S, 2 by 2 S to 2 metal atoms"}, "crystal": "The start is a measured structure (at 298 K, Baba et al., 2001, doi:10.1107/S1600536800020390; COD 2200069). As it's used here, it's in P2_1/c and is made of molecules, with 2 C24H48N4S8Zn2 in a primitive cell.", "method": "Plane-wave PAW DFT in VASP 6.6.1, at 520 eV, without spin–orbit coupling. rev-vdW-DF2 relaxed the crystal, with its cell and in its starting symmetry unless a mode at Γ proved clearly unstable, and the free molecule. r²SCAN-D4, r²SCAN+rVV10 and, in all but the dearest crystals, PBE0-D4 are single points on those structures. The compound is taken to stay this crystal and to evaporate whole: melting, other crystal forms, the loss of a ligand and decomposition weren't calculated, so a value doesn't show that it can be sublimed. Each molecule is in a cube that keeps it over 9 Å from its images, with a dipole correction. The crystal's k-mesh is 2×2×1 for its energies, in a primitive cell of 10.7×11.1×14.8 Å, and repeats over at least 10.5 Å for its relaxation. PBE0's exact exchange is cut off at 7 Å in both phases. No other size of molecule was tried in the vapour. Every method shares rev-vdW-DF2's harmonic vibrations. The crystal has no thermal expansion or disorder, which overstates the entropy of sublimation and the pressure. The gas is ideal, with one conformer and any mirror image. Above its melting point the real pressure is the liquid's, which is lower. The vibrations come from finite differences, of 0.007 Å in the gas and 0.015 Å in the crystal, in a cell of 172 atoms at one k-point, with Phonopy and no dipole–dipole correction. Imaginary modes count as real, and none as under 8 cm⁻¹. By our own approximation, each group that can turn has a weak further spring, so that its entropy tends to a free rotor's and doesn't grow without limit.", "known_errors": ["In a check against measurements, rev-vdW-DF2 met our marks for enthalpies and temperatures, but missed our mark for changes between like compounds. They're mostly halides, carbonyls, cyclopentadienyls and β-diketonates, with no amide or alkoxide. Some vibrations, single points and gases' shapes were redone after its first scores.", "On 69 measured crystals the enthalpy's mean error was 13% in rev-vdW-DF2, 13% in r²SCAN-D4, 19% in r²SCAN+rVV10 and 11% in PBE0-D4, with biases of +8%, +3%, +17% and +3%. Part of that is the measurements', as two of one compound differ by 13% on average, in the 39 that have several. In rev-vdW-DF2 the change between 92 like pairs was off by 14 kJ/mol (81% of its mean size), with the right sign in 40 of the 53 changes of 10 kJ/mol or more.", "On 29, the kelvins at which a measured pressure is reached were off by 8%, 12%, 8% and 12%, in that order of methods, and the pressures by a mean 1.0, 1.6, 1.0 and 1.7 powers of ten. For the 16 metal-organics, hypothetical packings included, log10 of the calculated pressure over the measured one averaged +1.2, +1.9, +0.1 and +2.4, and 9 M(acac)3's entropies of sublimation were 12 to 20% too high, which r²SCAN+rVV10's high enthalpies offset.", "Hypothetical packings were off by 24% in 25 enthalpies and 15% in 6 temperatures, in rev-vdW-DF2. The worst temperature, ZrBr4's, was off by -44%.", "A second DFT program, our DFT code, repeated 44 early crystals' static energies on the same structures. It differed by a mean 1.5% in r²SCAN+rVV10, but was always lower in rev-vdW-DF2: by 4 to 7% for compounds with carbon, and by up to 18% for halides.", "In small crystals, 680 eV (six tested) or finer grids (five) moved the static energies by 0.6% at most. Another 3 Å on the least vacuum and the mesh's least repeat (eleven) moved them by up to 0.3%, or 2% in SbI3. A larger cell for the vibrations moved six crystals' entropies by up to 1.6%, and their lowest optical modes by up to 7%, but in 39 whose first cell had forces of over 0.04 eV/Å it moved the entropy by up to 6%, and in 17 of those a low mode by 10 to 58%. ", "For a random 30 early molecules of over 35 atoms, a longer search of the gas's shapes, from another seed, gained at most 0.6 kJ/mol (0.3% of the static energy). "], "spin": {"net_unpaired_electrons": "0", "about": "No other spin of the crystal's own molecule was calculated. The monomer's spin was chosen separately."}, "sublimation": [{"change": "Zn2(C6H12NS2)4, crystal → Zn2(C6H12NS2)4, gas", "static_energy_kJ_per_mol": {"rev-vdW-DF2": 256.7, "r²SCAN-D4": 225.9, "r²SCAN+rVV10": 259.8, "PBE0-D4": 223.4, "range": "36.4 kJ/mol, 15% of their mean size"}, "enthalpy_at_298_K_kJ_per_mol": {"rev-vdW-DF2": 255.0, "r²SCAN-D4": 224.3, "r²SCAN+rVV10": 258.2, "PBE0-D4": 221.8, "range": "36.4 kJ/mol, 15% of their mean size"}, "entropy_at_298_K_and_1_bar_J_per_mol_K": 314, "zero_point_change_kJ_per_mol": -1.9}, {"change": "1/2 Zn2(C6H12NS2)4, crystal → ZnC12H24N2S4 (the monomer), gas", "static_energy_kJ_per_mol": {"rev-vdW-DF2": 164.1, "r²SCAN-D4": 148.8, "r²SCAN+rVV10": 167.5, "PBE0-D4": 150.4, "range": "18.7 kJ/mol, 12% of their mean size"}, "enthalpy_at_298_K_kJ_per_mol": {"rev-vdW-DF2": 161.5, "r²SCAN-D4": 146.1, "r²SCAN+rVV10": 164.9, "PBE0-D4": 147.8, "range": "18.8 kJ/mol, 12% of their mean size"}, "entropy_at_298_K_and_1_bar_J_per_mol_K": 263, "zero_point_change_kJ_per_mol": -1.7}], "vapour_pressure_over_the_crystal": {"°C": [25, 200, 250, 300], "log10_Pa": {"r²SCAN-D4": [-6.9, 4.0, 5.3], "r²SCAN+rVV10": [-10.2, 0.4, 2.1, 3.5], "PBE0-D4": [-7.2, 2.3, 5.1]}, "K_at_which_it_is_133_Pa_(1_Torr)": {"rev-vdW-DF2": 511, "r²SCAN-D4": 462, "r²SCAN+rVV10": 522, "PBE0-D4": 467, "range": "60 K, 12% of their mean size"}, "share_of_the_molecules_there": {"Zn2(C6H12NS2)4": {"rev-vdW-DF2": 1.3e-07, "r²SCAN-D4": 6.5e-07, "r²SCAN+rVV10": 2.1e-07, "PBE0-D4": 2.4e-06}, "ZnC12H24N2S4 (the monomer)": {"rev-vdW-DF2": 1.0, "r²SCAN-D4": 1.0, "r²SCAN+rVV10": 1.0, "PBE0-D4": 1.0}}}, "parts_of_the_first_static_energy_kJ_per_mol": {"parting_the_rigid_molecules_in_rev-vdW-DF2": 281.1, "their_relaxing_in_the_gas_in_rev-vdW-DF2": -24.4, "the_D4_term_of_r²SCAN-D4": 140.6, "the_D4_term_of_PBE0-D4": 229.5}, "in_rev-vdW-DF2": {"mean_bonds_Å": {"measured": {"Zn–S": 2.459}, "relaxed_crystal": {"Zn–S": 2.46}, "gas": {"Zn–S": 2.481}}, "crystal": {"density_g_per_cm3": 1.495, "short_contacts_between_molecules_Å": {"S···H": 2.72, "C···H": 2.8, "S···C": 3.62, "Zn···C": 3.96}, "lowest_optical_modes_at_Γ_cm-1": "28 31 35 36 36 39 40 44 45 47 47 49", "space_group": "P2_1/c", "hall_symbol": "-P 2ybc", "cell_Å_and_degrees": [10.723, 14.849, 13.786, 90.0, 127.884, 90.0], "fractional_sites": "Zn 0.4398 0.3880 0.4534; S 0.1684 0.3778 0.3622; S 0.4029 0.2312 0.4896; S 0.6066 0.3920 0.3961; S 0.4023 0.5488 0.3437; N 0.1034 0.2169 0.4100; N 0.6118 0.5473 0.2979; C 0.2127 0.2689 0.4195; C 0.5499 0.5008 0.3421; C 0.8457 0.2377 0.2023; C 0.3864 0.6261 0.1084; C 0.1590 0.1433 0.5924; C 0.0349 0.0544 0.3942; C 0.8830 0.5776 0.3648; C 0.6895 0.4810 0.1765; C 0.9387 0.2479 0.3410; C 0.5446 0.6352 0.2364; C 0.1469 0.1300 0.4769; C 0.7454 0.5108 0.3036; H 0.7233 0.2605 0.1554; H 0.8421 0.1671 0.1766; H 0.8989 0.2787 0.1697; H 0.3987 0.5876 0.0465; H 0.2984 0.5927 0.1129; H 0.3418 0.6937 0.0688; H 0.2452 0.1965 0.6508; H 0.1994 0.0808 0.6468; H 0.0443 0.1617 0.5701; H 0.9146 0.0642 0.3652; H 0.0270 0.0479 0.3110; H 0.0797 0.9903 0.4445; H 0.8587 0.6351 0.3047; H 0.9880 0.5425 0.3865; H 0.9111 0.6035 0.4511; H 0.7879 0.4480 0.1851; H 0.6510 0.5393 0.1144; H 0.5913 0.4325 0.1354; H 0.9401 0.3189 0.3650; H 0.8831 0.2085 0.3729; H 0.6303 0.6674 0.2285; H 0.5326 0.6776 0.2958; H 0.2654 0.1141 0.5055; H 0.7856 0.4511 0.3632"}, "gas": {"Zn2(C6H12NS2)4": {"search": "The learned potential OrbMol-v2 relaxed 80 shaken starts, with any groups turned, and no other isomer tried. DFT relaxed the shape that it has in the crystal's start, and the potential's lowest. The second ended lower, by 9.0 kJ/mol.", "ligand_atoms_at_bonding_distance": "Zn has 5 S (×2)", "dipole_D": 0.31, "symmetry_within_0.3_Å": {"symmetry_number": 1, "is_chiral": true}, "lowest_modes_cm-1": "10 15 23 25 28 32 38 41 42 46 50 55", "structure_Å": "Zn 0.346 -0.849 1.636; Zn -0.308 0.765 -1.746; S 2.647 -1.160 1.936; S 0.502 -2.567 3.401; S -2.603 1.141 -2.041; S -0.419 2.505 -3.493; S -1.053 0.849 2.402; S 1.081 -0.947 -2.501; S 0.758 1.634 0.172; S -0.750 -1.690 -0.276; N 3.126 -2.853 3.956; N -3.013 3.002 -3.944; N -1.318 3.124 1.049; N 1.297 -3.225 -1.142; C 2.182 -2.262 3.191; C -2.104 2.295 -3.237; C -0.625 1.980 1.178; C 0.627 -2.068 -1.278; C 5.074 -1.316 4.348; C -2.168 5.281 -4.581; C -3.751 2.806 1.560; C 3.739 -2.943 -1.630; C 3.055 -5.262 4.531; C 3.427 -3.515 6.341; C -4.997 1.843 -4.864; C -5.243 4.087 -3.685; C -0.052 5.225 0.790; C -2.117 4.796 -0.632; C 0.019 -5.320 -0.893; C 2.051 -4.880 0.573; C 4.555 -2.606 3.712; C -2.584 3.884 -5.041; C -2.422 3.436 1.974; C 2.406 -3.557 -2.055; C 2.763 -3.836 5.003; C -4.467 2.774 -3.772; C -0.916 4.180 0.083; C 0.870 -4.270 -0.176; H 6.134 -1.177 4.083; H 4.993 -1.344 5.443; H 4.512 -0.450 3.973; H -2.993 5.806 -4.082; H -1.316 5.216 -3.891; H -1.856 5.877 -5.453; H -4.092 3.188 0.588; H -3.655 1.714 1.488; H -4.517 3.037 2.316; H 4.066 -3.326 -0.654; H 3.658 -1.850 -1.564; H 4.509 -3.188 -2.378; H 2.528 -5.472 3.590; H 2.713 -5.983 5.288; H 4.133 -5.429 4.374; H 4.523 -3.618 6.299; H 3.181 -2.495 6.670; H 3.058 -4.218 7.102; H -6.058 1.614 -4.681; H -4.921 2.303 -5.863; H -4.435 0.898 -4.868; H -4.858 4.724 -2.876; H -6.300 3.864 -3.473; H -5.209 4.657 -4.627; H -0.616 5.754 1.576; H 0.297 5.975 0.063; H 0.829 4.751 1.247; H -1.743 5.488 -1.402; H -2.767 5.373 0.045; H -2.715 4.021 -1.133; H 0.598 -5.860 -1.659; H -0.350 -6.059 -0.166; H -0.849 -4.847 -1.376; H 1.655 -5.567 1.337; H 2.719 -5.462 -0.082; H 2.636 -4.101 1.084; H 4.713 -2.576 2.623; H 5.108 -3.474 4.100; H -1.743 3.394 -5.555; H -3.419 3.948 -5.754; H -2.508 4.531 2.021; H -2.131 3.085 2.976; H 2.478 -4.653 -2.093; H 2.130 -3.209 -3.062; H 1.675 -3.729 5.124; H -4.562 2.256 -2.805; H -0.301 3.667 -0.670; H 0.239 -3.748 0.556"}, "ZnC12H24N2S4 (the monomer)": {"search": "The learned potential OrbMol-v2 relaxed 40 shaken starts, with its groups turned and its ligands swung about the metal. DFT relaxed the shape that it has in the crystal's start, and the potential's lowest. They ended within 0.3 kJ/mol.", "net_unpaired_electrons": 0, "ligand_atoms_at_bonding_distance": "Zn has 4 S", "dipole_D": 0.15, "symmetry_within_0.3_Å": {"symmetry_number": 1, "is_chiral": true}, "lowest_modes_cm-1": "16 16 26 52 53 67 77 87 88 107 126 129", "structure_Å": "Zn -0.002 0.023 -0.019; S 0.136 -1.662 -1.656; S -2.269 -0.414 -0.469; S 1.064 0.059 2.077; S 1.078 2.112 -0.054; N -2.362 -2.331 -2.362; N 2.390 2.397 2.265; C -1.588 -1.556 -1.577; C 1.601 1.605 1.514; C -1.342 -4.591 -2.743; C 3.994 3.716 0.858; C -4.263 -1.329 -3.582; C -4.554 -3.520 -2.319; C 1.860 2.751 4.652; C 4.245 2.233 3.924; C -1.754 -3.247 -3.341; C 2.781 3.733 1.787; C -3.835 -2.174 -2.380; C 2.758 2.022 3.651; H -0.857 -5.205 -3.517; H -2.209 -5.144 -2.357; H -0.624 -4.443 -1.925; H 4.890 3.338 1.370; H 3.797 3.085 -0.020; H 4.204 4.737 0.506; H -3.749 -0.356 -3.570; H -5.347 -1.147 -3.546; H -4.039 -1.834 -4.535; H -4.247 -4.095 -1.434; H -5.638 -3.343 -2.253; H -4.374 -4.133 -3.217; H 2.020 3.841 4.623; H 2.082 2.408 5.674; H 0.801 2.545 4.440; H 4.478 1.864 4.934; H 4.531 3.296 3.887; H 4.864 1.676 3.206; H -0.878 -2.742 -3.776; H -2.486 -3.392 -4.150; H 2.983 4.352 2.673; H 1.915 4.172 1.268; H -4.076 -1.617 -1.463; H 2.548 0.944 3.720"}}}, "run_times": ["r²SCAN single point on a molecule, to choose its spin, in VASP (86 atoms): 109 s on 32 vCPUs (Intel Xeon).", "rev-vdW-DF2 relaxation of a crystal and its cell in VASP (172 atoms): 709 s on 16 vCPUs (AMD EPYC).", "rev-vdW-DF2 force constants of a crystal by finite differences in VASP, 4 runs (172 atoms): 4,327 to 5,374 s each on 16 vCPUs (AMD EPYC).", "phonons and free energies from the force constants, in Phonopy (172 atoms): 9 s on 4 vCPUs (Intel Xeon).", "single points on a crystal, up to r²SCAN+rVV10, in VASP (172 atoms): 1,945 s on 16 vCPUs (AMD EPYC).", "single points on a crystal, up to PBE0, in VASP (172 atoms): 4,019 s on 32 vCPUs (AMD EPYC).", "rev-vdW-DF2 single point on a molecule in its crystal's shape, in VASP (86 atoms): 200 s on 32 vCPUs (Intel Xeon).", "a search of a molecule's shapes, with the learned potential OrbMol-v2, 4 runs (43 to 86 atoms): 45 to 775 s each on 8 vCPUs (AMD EPYC, Intel Xeon).", "rev-vdW-DF2 relaxation of a molecule in VASP, 2 runs (86 atoms): 1,716 to 2,352 s each on 32 vCPUs (AMD EPYC, Intel Xeon).", "rev-vdW-DF2 force constants of a molecule by finite differences in VASP, 24 runs (86 atoms): 1,874 to 6,571 s each on 32 vCPUs (AMD EPYC, Intel Xeon).", "single points on a molecule, up to r²SCAN+rVV10, in VASP (86 atoms): 1,985 s on 32 vCPUs (AMD EPYC).", "single points on a molecule, up to PBE0, in VASP (86 atoms): 1,216 s on 32 vCPUs (AMD EPYC).", "r²SCAN single point on a molecule, to choose its spin, in VASP (43 atoms): 65 s on 16 vCPUs (AMD EPYC).", "rev-vdW-DF2 relaxation of a molecule in VASP, 2 runs (43 atoms): 571 to 1,434 s each on 16 vCPUs (AMD EPYC).", "rev-vdW-DF2 force constants of a molecule by finite differences in VASP, 6 runs (43 atoms): 2,941 to 4,919 s each on 16 vCPUs (AMD EPYC, Intel Xeon).", "single points on a molecule, up to r²SCAN+rVV10, in VASP (43 atoms): 846 s on 16 vCPUs (AMD EPYC).", "single points on a molecule, up to PBE0, in VASP (43 atoms): 344 s on 16 vCPUs (AMD EPYC)."]}